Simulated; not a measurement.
{"material": "amorphous SiO₂/largely crystalline HfO₂ with an oxide layer of 50% Ca and 50% Pr", "family": "dipole layers between amorphous silica and largely crystalline hafnia", "design": {"dopant": "Pr", "codopant": "Ca", "share": 50}, "added_cations_1e14_per_cm2": {"Ca": 3.63, "Pr": 3.63}, "method": "Learned potentials made this structure. NEP89 quenched the two films, and PET-MAD relaxed them, and then, with every mass set to 25 u, melted the middle of the stack at 5000 K, held it at 3200 K for 4.5 ps, cooled it to 1400 K in 9 ps and then to 100 K, and relaxed it. r²SCAN in our DFT code at 500 eV (PAW, Γ point, dipole correction) then relaxed it for up to 12 steps, towards 0.12 eV/Å. Atoms tagged 0 stayed where the potentials put them, and those tagged 2 moved as one body. The undoped stacks' and crystalline oxides' values were calculated beforehand in our DFT code, with the same PAW files. A threshold shift is the vacuum step of a blank, which is the same stack with a layer of HfO₂, less this stack's. The learned potential is poor for open 4f shells, so it melted La in place of Pr, and only the DFT relaxation tells the two apart. There Pr is trivalent, with its 4f electrons held in the core, so their levels are left out of the gap.", "check_against_measurements": "This method missed its check: for six elements, differences between mean shifts were 0.32 V off, where 0.25 was allowed and predicting no change gives 0.44. That supports a large change's direction, and not its size. The other quantities are unchecked. No measured shift was compared for Ca. No measured shift was compared for Pr.", "limits": "There is no silicon channel, gate metal or fixed charge, and the layer was put at the interface by hand. The potentials have no explicit long-range electrostatics. PET-MAD's energies favour large dipoles more than r²SCAN's do, so it probably exaggerates differences between layers. The slab's free faces can set its gap. The melt's height is fixed by an assumed volume for each oxide, which the added thickness mostly repeats.", "note": "This is one small glass. Its step scatters from glass to glass by 0.6 to 1.2 V, depending on the layer, so only the mean of many is a prediction. A state's shares are as our DFT code divides it among the atoms, and another division would give other shares.", "caution": "Some of these results are doubtful; see the notes after them.", "zero_of_the_shifts": "The blank only adds HfO₂ to HfO₂, which should shift nothing, yet its vacuum step lies 0.26 ± 0.05 V from that of the stack with no layer, for an unknown cause. So the zero of these shifts is unsure by about that much, and those from the blank were mostly more negative than the measured ones.", "threshold_shift_of_all_cells_V": {"mean": -0.807, "standard_error": 0.086, "cells": 125, "mean_from_the_stack_with_no_layer": -0.549}, "r2SCAN": {"vacuum_step_hafnia_less_silica_eV": -1.725, "slab_gap_eV": 3.634, "highest_filled_state_shares": {"Si": 0.01, "O": 0.95, "Hf": 0.0, "Ca": 0.0, "Pr": 0.03}, "lowest_empty_state_shares": {"Si": 0.0, "O": 0.4, "Hf": 0.6, "Ca": 0.0, "Pr": 0.0}, "threshold_shift_V": -0.053, "largest_force_left_eV_per_angstrom": 0.305, "dopants": {"Ca": {"effective_coordination_number": 4.85, "oxygen_bond_angstrom": 2.352, "share_of_its_oxygens_on_Si": 0.53, "share_of_its_oxygens_on_Hf": 0.53}, "Pr": {"effective_coordination_number": 4.81, "oxygen_bond_angstrom": 2.37, "share_of_its_oxygens_on_Si": 0.71, "share_of_its_oxygens_on_Hf": 0.35}}, "Si_O_Si_bridges": 41, "oxygens_on_one_Si": 14, "O_O_bonds": 0}, "structure_from_the_learned_potentials": {"cell_angstrom": [10.5, 10.5, 29.0], "elements": "Si O O Si O O O O O O O O O O Si O O O O Si O Si O Si O O O Si O O Si O Si Si O O O O O Si O O Si Si Si Si Si O O O O O O Si Si O O O Si Si Si Si O O O O O O Si Si O O O O O Hf O O Hf Hf O O O Hf Hf O Hf O Hf O O Hf O O O O O O O O O O Hf Hf O Hf O Hf Hf Hf O O Hf O O O O O O O O Hf O O O O O O Hf O O Hf O Hf Hf O Hf O Hf Hf Hf O O O O O Ca O Ca O O O Pr O Pr Pr O Ca O Ca Pr O", "tags": "011000001100101101111111010100100110011011101011111001101100001100000110122221121212221222111222221221211121111121112211121121211222111122212122111111111111111111", "positions_angstrom": [[5.218, 5.362, 7.986], [4.496, 5.491, 15.322], [7.406, 3.55, 9.584], [4.324, 3.213, 6.097], [1.137, 1.319, 5.913], [6.629, 0.207, 6.116], [0.399, 10.289, 8.067], [4.559, 6.758, 7.427], [4.983, 3.535, 13.799], [0.436, 9.16, 13.121], [2.836, 3.386, 5.455], [2.194, 7.564, 6.643], [0.784, 6.847, 9.38], [7.838, 1.337, 8.233], [0.849, 2.925, 9.123], [8.768, 6.095, 9.796], [4.456, 1.588, 6.226], [8.907, 8.722, 9.621], [7.399, 7.814, 11.575], [0.37, 1.961, 15.508], [5.422, 5.366, 9.601], [4.477, 9.748, 9.395], [3.807, 10.454, 10.681], [7.966, 1.131, 12.047], [0.028, 6.51, 5.495], [0.684, 9.276, 10.4], [10.154, 7.907, 7.648], [8.718, 7.466, 10.669], [5.563, 3.87, 5.221], [4.366, 4.037, 7.52], [5.489, 2.635, 12.586], [4.326, 9.26, 6.274], [7.028, 4.199, 5.923], [10.161, 5.739, 8.987], [9.903, 7.322, 11.754], [3.38, 8.829, 8.639], [7.637, 2.713, 6.131], [5.64, 8.764, 9.953], [2.769, 10.282, 13.167], [1.472, 2.885, 6.192], [6.802, 4.024, 15.632], [9.606, 2.574, 16.352], [6.34, 9.001, 11.385], [0.607, 7.782, 6.325], [5.22, 4.049, 15.371], [0.201, 0.11, 6.446], [0.739, 8.288, 11.773], [7.108, 2.341, 12.737], [5.248, 3.326, 11.139], [9.022, 0.624, 13.107], [5.156, 9.079, 12.519], [1.792, 2.91, 7.783], [9.182, 0.542, 6.134], [6.405, 4.386, 10.583], [8.438, 2.34, 9.317], [9.522, 5.233, 7.544], [8.816, 1.704, 10.777], [1.411, 2.104, 10.34], [10.381, 8.952, 8.88], [7.81, 1.194, 6.631], [5.103, 0.162, 6.667], [3.623, 8.076, 7.214], [0.592, 4.486, 9.609], [9.85, 2.607, 8.606], [5.194, 0.178, 8.275], [0.514, 9.245, 5.611], [6.644, 5.122, 7.218], [0.252, 3.848, 5.719], [9.777, 5.136, 5.957], [4.088, 10.333, 12.306], [4.213, 3.1, 16.245], [8.309, 4.967, 5.235], [8.181, 6.64, 15.004], [5.5, 8.525, 21.954], [5.501, 5.806, 21.77], [2.003, 7.061, 23.351], [2.002, 5.807, 21.77], [0.271, 10.139, 20.039], [9.202, 5.909, 19.675], [5.498, 1.805, 23.343], [7.266, 9.716, 20.106], [3.748, 0.512, 23.708], [6.214, 7.046, 18.163], [7.249, 9.643, 22.24], [0.25, 4.398, 22.257], [1.997, 3.28, 21.961], [3.579, 8.587, 18.11], [7.246, 2.953, 23.777], [8.996, 1.806, 23.346], [8.999, 3.284, 21.965], [10.5, 8.219, 16.286], [3.54, 3.396, 18.15], [8.921, 7.435, 18.27], [7.249, 8.207, 23.774], [1.993, 0.557, 21.756], [9.004, 5.812, 21.776], [8.996, 0.558, 21.757], [2.002, 8.528, 21.953], [0.257, 7.281, 19.966], [0.247, 2.952, 23.779], [5.498, 0.555, 21.756], [5.381, 4.255, 18.253], [3.749, 4.395, 22.25], [2.14, 0.662, 19.649], [1.709, 2.462, 19.066], [5.461, 5.73, 19.536], [3.751, 8.209, 23.772], [2.023, 6.045, 19.594], [9.594, 6.402, 16.294], [0.32, 3.446, 17.93], [3.863, 7.068, 19.5], [3.644, 4.584, 20.087], [5.5, 7.059, 23.352], [0.31, 5.343, 15.289], [2.018, 4.792, 17.961], [4.022, 1.67, 19.096], [7.246, 0.511, 23.713], [3.753, 5.764, 23.725], [7.239, 9.0, 16.142], [7.359, 5.007, 20.064], [1.566, 2.62, 16.453], [3.75, 9.644, 22.236], [9.524, 2.422, 19.043], [0.286, 4.692, 20.048], [7.25, 5.764, 23.73], [3.808, 8.371, 16.211], [9.0, 8.53, 21.962], [1.828, 7.444, 18.093], [8.826, 0.739, 19.628], [5.5, 3.28, 21.958], [0.258, 5.765, 23.733], [1.996, 1.805, 23.344], [9.328, 4.958, 17.816], [5.512, 0.486, 19.654], [7.278, 8.774, 18.059], [9.049, 10.015, 18.065], [0.251, 9.646, 22.238], [0.245, 0.511, 23.713], [9.002, 7.062, 23.358], [0.225, 8.679, 18.413], [7.249, 4.398, 22.255], [7.032, 1.619, 19.104], [3.747, 2.953, 23.774], [0.254, 8.208, 23.772], [3.69, 9.839, 20.14], [2.325, 4.571, 12.414], [5.746, 7.265, 15.668], [2.12, 7.499, 11.898], [7.532, 3.351, 17.694], [0.657, 2.575, 14.016], [0.396, 0.35, 15.371], [1.98, 9.96, 18.037], [2.59, 5.683, 10.684], [4.795, 1.217, 12.705], [2.27, 4.412, 14.585], [0.856, 1.012, 12.257], [5.41, 9.682, 18.17], [8.044, 4.682, 13.782], [7.092, 5.046, 11.834], [1.995, 9.157, 15.014], [9.074, 9.446, 14.779], [7.029, 10.463, 11.452]]}, "structure_after_r2SCAN": {"cell_angstrom": [10.5, 10.5, 29.0], "elements": "Si O O Si O O O O O O O O O O Si O O O O Si O Si O Si O O O Si O O Si O Si Si O O O O O Si O O Si Si Si Si Si O O O O O O Si Si O O O Si Si Si Si O O O O O O Si Si O O O O O Hf O O Hf Hf O O O Hf Hf O Hf O Hf O O Hf O O O O O O O O O O Hf Hf O Hf O Hf Hf Hf O O Hf O O O O O O O O Hf O O O O O O Hf O O Hf O Hf Hf O Hf O Hf Hf Hf O O O O O Ca O Ca O O O Pr O Pr Pr O Ca O Ca Pr O", "tags": "011000001100101101111111010100100110011011101011111001101100001100000110122221121212221222111222221221211121111121112211121121211222111122212122111111111111111111", "positions_angstrom": [[5.218, 5.362, 7.986], [4.71, 5.764, 14.842], [7.539, 3.731, 9.345], [4.324, 3.213, 6.097], [1.137, 1.319, 5.913], [6.629, 0.207, 6.116], [0.399, 10.289, 8.067], [4.559, 6.758, 7.427], [5.207, 3.68, 13.522], [0.889, 9.146, 12.9], [2.836, 3.386, 5.455], [2.194, 7.564, 6.643], [1.07, 6.436, 9.142], [7.838, 1.337, 8.233], [0.778, 2.78, 9.044], [8.932, 6.174, 9.817], [4.456, 1.588, 6.226], [8.954, 8.791, 9.684], [7.491, 7.918, 11.618], [0.107, 2.171, 15.026], [5.427, 5.35, 9.6], [4.497, 9.727, 9.382], [3.924, 10.483, 10.697], [8.088, 1.11, 11.774], [0.028, 6.51, 5.495], [0.887, 8.949, 10.201], [10.154, 7.907, 7.648], [8.806, 7.513, 10.708], [5.563, 3.87, 5.221], [4.366, 4.037, 7.52], [5.771, 2.64, 12.467], [4.326, 9.26, 6.274], [7.028, 4.199, 5.923], [10.232, 5.587, 8.985], [9.984, 7.4, 11.816], [3.38, 8.829, 8.639], [7.637, 2.713, 6.131], [5.646, 8.699, 9.929], [2.952, 10.557, 13.181], [1.472, 2.885, 6.192], [7.007, 4.244, 15.312], [9.539, 2.753, 16.106], [6.406, 9.065, 11.292], [0.607, 7.782, 6.325], [5.444, 4.336, 15.018], [0.201, 0.11, 6.446], [0.98, 8.132, 11.651], [7.373, 2.276, 12.69], [5.544, 3.183, 10.961], [9.202, 0.294, 12.527], [5.286, 9.141, 12.52], [1.792, 2.91, 7.783], [9.182, 0.542, 6.134], [6.547, 4.401, 10.464], [8.486, 2.454, 9.135], [9.522, 5.233, 7.544], [8.866, 1.882, 10.595], [1.341, 1.81, 10.131], [10.381, 8.952, 8.88], [7.81, 1.194, 6.631], [5.103, 0.162, 6.667], [3.623, 8.076, 7.214], [0.383, 4.227, 9.759], [9.859, 2.566, 8.308], [5.194, 0.178, 8.275], [0.514, 9.245, 5.611], [6.644, 5.122, 7.218], [0.252, 3.848, 5.719], [9.777, 5.136, 5.957], [4.245, 10.465, 12.303], [4.338, 3.452, 15.899], [8.309, 4.967, 5.235], [8.575, 6.751, 14.535], [5.771, 8.769, 21.516], [5.772, 6.05, 21.331], [2.274, 7.305, 22.913], [2.273, 6.051, 21.331], [0.558, 10.336, 19.595], [9.445, 6.119, 19.264], [5.769, 2.049, 22.904], [7.513, 9.943, 19.673], [4.019, 0.756, 23.269], [6.412, 7.377, 17.911], [7.52, 9.887, 21.802], [0.521, 4.642, 21.819], [2.268, 3.524, 21.522], [3.913, 8.77, 17.725], [7.517, 3.196, 23.339], [9.268, 2.049, 22.907], [9.27, 3.528, 21.526], [10.732, 8.366, 15.893], [3.82, 3.655, 17.862], [9.137, 7.623, 17.85], [7.52, 8.451, 23.335], [2.264, 0.801, 21.318], [9.275, 6.055, 21.337], [9.267, 0.802, 21.318], [2.273, 8.771, 21.515], [0.501, 7.495, 19.531], [0.518, 3.196, 23.34], [5.769, 0.798, 21.317], [5.659, 4.527, 17.859], [4.02, 4.639, 21.811], [2.415, 0.853, 19.175], [2.004, 2.587, 18.394], [5.728, 5.986, 19.147], [4.022, 8.453, 23.334], [2.25, 6.254, 19.15], [9.821, 6.549, 15.955], [0.531, 3.629, 17.42], [4.08, 7.268, 19.128], [3.888, 4.808, 19.67], [5.772, 7.303, 22.914], [0.524, 5.349, 15.109], [2.258, 4.968, 17.516], [4.298, 1.93, 18.799], [7.517, 0.755, 23.274], [4.024, 6.008, 23.286], [7.438, 9.07, 15.595], [7.616, 5.209, 19.655], [1.493, 2.787, 15.728], [4.022, 9.888, 21.798], [9.902, 2.598, 18.704], [0.554, 4.921, 19.638], [7.522, 6.008, 23.292], [4.054, 8.599, 15.814], [9.272, 8.774, 21.524], [2.105, 7.664, 17.676], [9.104, 0.938, 19.189], [5.771, 3.523, 21.52], [0.529, 6.008, 23.294], [2.267, 2.049, 22.906], [9.532, 5.126, 17.47], [5.808, 0.711, 19.215], [7.502, 9.004, 17.52], [9.286, 10.191, 17.64], [0.522, 9.889, 21.8], [0.516, 0.754, 23.275], [9.274, 7.306, 22.92], [0.46, 8.866, 17.995], [7.52, 4.642, 21.816], [7.325, 1.855, 18.715], [4.019, 3.197, 23.335], [0.526, 8.452, 23.333], [3.97, 10.038, 19.674], [2.408, 3.944, 12.241], [5.749, 7.726, 14.706], [2.193, 7.102, 11.784], [7.738, 3.599, 17.354], [-0.1, 2.823, 13.547], [0.3, 0.572, 14.836], [2.268, 10.155, 17.555], [2.613, 5.278, 10.529], [5.096, 1.234, 12.731], [2.51, 4.524, 14.368], [0.991, 1.121, 12.24], [5.683, 9.995, 17.661], [8.572, 4.448, 13.545], [7.268, 5.02, 11.714], [2.123, 9.557, 14.997], [9.296, 9.192, 14.147], [7.007, 10.558, 11.178]]}, "notes_on_the_results": {"known_limit": "Where our DFT code holds a lanthanide's 4f shell in the core, it uses pslibrary's PAW files with an added f projector. That projector was set by agreement with VASP, so a repeat in VASP isn't wholly independent. "}, "run_times": ["melt and quench of 2 cells with the learned potential PET-MAD, 64 runs (162 atoms): 2,072 to 5,404 s each on 4 vCPUs (AMD EPYC, Intel Xeon).", "r²SCAN relaxation in our DFT code, 126 runs (162 atoms): 146 to 1,388 s each on 16 vCPUs (AMD EPYC, Intel Xeon).", "HSE06 single point in our DFT code, 4 runs (162 atoms): 453 to 1,267 s each on 16 vCPUs (AMD EPYC, Intel Xeon)."]}